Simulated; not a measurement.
{"formula": "LaPd2As2", "space_group": "I4/mmm", "property": "sound speeds, the Debye temperature, and rough estimates of the thermal conductivity", "method": {"name": "Christoffel's equation for sound, starting from the crystal as relaxed in vdW-DF2", "program": "VASP 6.6.1", "in_general": "The elastic constants, from strained cells in the ground state's own method, give the speeds and the Debye temperature. Cahill's model gives the conductivity of a glass, and Slack's formula a rough one for the crystal, with no scattering calculated and the anharmonicity guessed from Poisson's ratio. In our test on 51 measured crystals, with r²SCAN's elastic constants, Slack's was typically off by a factor of 2.6, either way. The ground state's own program gives the stresses. Our own scripts fit the elastic constants to them, and apply the published formulas."}, "caution": "Some of these results are doubtful; see the notes after them.", "structure": {"cell": {"a": 4.534, "c": 10.786}, "sites": [["La", "2a", 0, 0, 0], ["Pd", "4d", 0, 0.5, 0.25], ["As", "4e", 0, 0, 0.3791]], "relaxed_in": "vdW-DF2", "starting_structure": "a calculated one from the Materials Project"}, "values": {"longitudinal_sound_speed_of_a_polycrystal_in_km/s": null, "shear_sound_speed_of_a_polycrystal_in_km/s": null, "Debye_mean_of_the_sound_speeds_in_km/s": null, "highest_sound_speed_in_any_direction_in_km/s": null, "lowest_sound_speed_in_any_direction_in_km/s": null, "acoustic_impedance_of_a_polycrystal_in_MRayl": null, "Debye_temperature_from_the_elastic_constants_in_K": null, "least_lattice_thermal_conductivity_at_300_K_by_Cahill's_model_in_W/(m_K)": null, "lattice_thermal_conductivity_at_300_K_by_Slack's_formula_in_W/(m_K)": null}, "notes_on_the_results": {"notes": ["Sound, from the elastic constants by VASP's vdW-DF2: there are no speeds to give.", "Stiffness: a strain of about 2% moves atoms by up to 0.53 Å, too far for the stresses to be taken as linear in it, so there are no reliable elastic constants. The crystal is very soft along that motion, or unstable. Atoms of the site Pd move furthest, one of them roughly along [101], under the strain ε₂ = +2%, ε₅ = −3% (x along a and y in the plane of a and b).", "A linear fit to the stresses all the same gives, in GPa, C₁₁ = 133, C₁₂ = 67.2, C₁₃ = 67.9, C₃₃ = 100, C₄₄ = 83.7, C₆₆ = 12.4 (atoms relaxed under strains of about 2%, x along a and y in the plane of a and b). Hill's mean of those gives a bulk modulus of 84.9 GPa and a shear modulus of 37.2 GPa. These numbers may be far off, and don't count as results."]}, "run_times": {"this_calculation": ["The learned potential PET-OMat, finite-difference Hessian to precondition DFT's relaxation, 4 runs (5 atoms): 11 to 12 s each on 4 vCPUs (AMD EPYC), summing to 45 s.", "VASP, vdW-DF2 relaxation in a fixed cell for the elastic constants, 4 runs (5 atoms, 15×15×15 k-mesh): from 12 min (2 steps) to 4.5 h (22 steps) on 16 vCPUs, summing to 8.7 h.", "Together these used 139 vCPU-hours."]}}